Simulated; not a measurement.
{"formula": "ScMo2Fe9", "space_group": "R-3m", "property": "magnetocrystalline anisotropy and orbital moments", "method": {"name": "r²SCAN with spin–orbit coupling, in the projected form, by second variation, summed by tetrahedra, without the spins' canting", "program": "dft", "known_error": "On 20 ferromagnetic metals in our tests, given their measured structures and orders, it had the measured easy direction for 16 and the anisotropy constant within a factor of two for 10, but another order can reverse its sign. r²SCAN has no unique form for spins that can tilt. On 60 random magnets with small cells, in the DFT code but with smearing, older PAW data and coarser k-meshes, the spin–orbit part in its multicollinear form, which we trust less, differed from the projected form's by a median of 21%, and had the other sign for 6."}, "notes": ["The anisotropy is for 0 K, and includes the dipolar energy. We haven't tested the orbital moments against measurements.", "An element's sites are numbered as they come in the structure.", "The remaining notes are on the crystal's structure and ground state.", "r²SCAN puts the magnetic metals Cr, Fe and Co too low in energy beside many of their compounds, so one that has been made can seem unstable, most of all where that element is among its competing phases.", "r²SCAN can give a metal moments that are too large, or that the real one lacks, and can choose the wrong order."], "values": {"anisotropy_constant_MJ_per_m3": -0.72, "anisotropy_energy_meV_per_magnetic_atom": -0.079, "easy_plane_at_right_angles_to": "c", "direction_is_clear_of_the_k_point_error": true, "field_that_turns_it_out_of_the_plane_T": 1.2, "spin_magnetisation_T": 1.49, "orbital_moments_μB": {"spins along c": {"Sc": -0.004, "Mo": 0.005, "Fe1": 0.054, "Fe2": 0.041, "Fe3": 0.042}, "spins along a": {"Sc": -0.002, "Mo": 0.009, "Fe1": 0.049, "Fe2": 0.046, "Fe3": 0.048}}}, "structure": {"cell": {"a": 4.827, "c": 23.631}, "sites": [["Sc", "3a", 0, 0, 0], ["Mo", "6c", 0, 0, 0.1478], ["Fe", "3b", 0, 0, 0.5], ["Fe", "6c", 0, 0, 0.3332], ["Fe", "18h", 0.1655, 0.8345, 0.2481]], "relaxed_in": "r²SCAN", "starting_structure": "a calculated one from the Alexandria database"}, "ground_state": {"method": "r²SCAN", "program": "dft", "energy_above_hull_meV_per_atom": 127, "magnetic_order": "ferromagnetic"}, "notes_on_the_results": {"notes": ["Spin–orbit coupling is added to the collinear state by second variation. In r²SCAN the spin moments within atomic spheres are Sc −0.43, Mo −0.29, Fe1 2.43, Fe2 2.65, Fe3 2.55 μB. The magnetic atoms are taken to be those of Fe1, Fe2 and Fe3.", "The spins lie in the plane at right angles to c. Along c they cost 0.079 meV per magnetic atom more, so K = −0.72 MJ/m³, to within about 0.02 from the k-points and how they are summed.", "In meV per magnetic atom, the energy along a less that along c is made of −0.097 from spin–orbit coupling in second variation with smearing, +0.001 from removing the smearing and +0.018 from the dipolar fields between the atoms (without a sample's shape). Half the change in each element's spin–orbit energy is Sc +0.001, Mo −0.022, Fe −0.076. That splits what two elements cause together equally between them, and would add up to the first part if second order were exact.", "Orbital moments are means over a site's atoms, projected on orthogonalised (Löwdin) atomic orbitals, in second variation, and positive where parallel to the atom's spin.", "As a magnet it has no easy axis, and so no magnetic hardness.", "The dipolar part is summed over the spin density of the run without spin–orbit coupling. It leaves out each atom's field on itself, taking an atom to be all the points that lie nearest to it.", "In its projected form, r²SCAN sees the spin density only along the direction that is being tested, so a tilt of the spins away from that direction has no exchange field. Symmetry lets the spins cant when they lie along some of these directions. The projected form leaves out the energy of that canting, which can exceed the whole anisotropy, and reverse its sign.", "The finest k-mesh has 2,048 points. The directions' energies are summed on it by tetrahedra, which have no smearing but converge more slowly with the k-mesh. The density, the spin and orbital moments and the elements' shares have a Gaussian smearing of 0.1 eV. The PAW data and the cutoff, of 561 eV, are the defaults of the DFT code."]}, "run_times": {"this_property": ["r²SCAN single point (12 atoms, 256 k-points, spin-polarised): 58 s on 4 vCPUs (Intel Xeon).", "NumPy and SciPy, dipolar sum over the spin density: 12 s on 4 vCPUs (Intel Xeon).", "r²SCAN single point with force-theorem magnetic anisotropy, continued from the converged state (12 atoms, 256 k-points, 2,048-point k-mesh for the non-self-consistent bands, spin-polarised): 8.5 min on 4 vCPUs (Intel Xeon).", "Together these used 39 vCPU-minutes."]}}